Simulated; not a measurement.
{"formula": "Bi2FePdO6", "space_group": "P2_1/c", "property": "effective masses", "method": {"name": "r²SCAN+U without spin–orbit coupling or phonons, as the bare bands' conductivity masses, averaged over each edge's carriers at 300 K", "program": "The DFT code and BoltzTraP2 26.3.1", "known_error": "We have no test on magnets, whose masses depend strongly on the functional and the U."}, "notes": ["A carrier's mass is the harmonic mean over directions.", "The distance to the next band is the least at one k-point, among the states within 0.1 eV of the edge.", "Spin–orbit coupling on its heavy atoms can change the masses markedly.", "The moments are held in their order, which a real crystal may have lost at 300 K. Another order, even of nearly the same energy, can halve or double a heavy mass.", "These masses can depend strongly on the U, and with the same U two codes differed by a quarter in one of our tests. Real carriers in such a crystal may hop as small polarons, which are left out.", "Coordinates of k are in the reciprocal axes of the conventional cell.", "The remaining notes are on the crystal's structure and ground state.", "r²SCAN+U can choose the wrong magnetic order, or give one to a crystal that really has none."], "caution": "Some of these results are doubtful; see the notes after them.", "structure": {"cell": {"a": 5.44, "b": 5.966, "c": 9.378, "beta": 125.02}, "sites": [["Bi", "4e", 0.2743, 0.0626, 0.7617], ["Fe", "2a", 0, 0, 0], ["Pd", "2d", 0.5, 0, 0.5], ["O", "4e", 0.1447, 0.0401, 0.2508], ["O", "4e", 0.2517, 0.7115, 0.0582], ["O", "4e", 0.3458, 0.1677, 0.0342]], "relaxed_in": "r²SCAN+U (U = 2.5 eV on Fe)", "starting_structure": "a calculated one from the Alexandria database"}, "values": {"electron_mass_mₑ": 1.3, "electron_masses_by_direction_mₑ": {"along b": 0.86, "along a": 1.1, "normal to the ab plane": 5.3}, "electron_density_of_states_mass_mₑ": 1.8, "effective_density_of_conduction_states_at_300_K_per_cm3": 6e+19, "conduction_bottom_at": "zone-boundary point k = (0.5, 0.5, 0)", "distance_to_the_next_conduction_band_of_its_spin_eV": 0.34, "hole_mass_mₑ": 1.2, "hole_masses_by_direction_mₑ": {"along a": 0.73, "along b": 0.9, "normal to the ab plane": 33}, "hole_density_of_states_mass_mₑ": 2.5, "effective_density_of_valence_states_at_300_K_per_cm3": 9.7e+19, "valence_top_at": "zone-boundary point k = (0.5, 0, −0.5)", "distance_to_the_next_valence_band_of_its_spin_eV": 0.33}, "ground_state": {"method": "r²SCAN+U", "program": "dft", "energy_above_hull_meV_per_atom": 84, "magnetic_order": "antiferromagnetic"}, "notes_on_the_results": {"notes": ["HSE06 puts the valence top at zone-boundary point k = (0.5, 0, 0), so the holes' masses may differ from these.", "The gap of these bands, 0.45 eV, is well under HSE06's, 1.62, but HSE06 can overstate the gaps of such compounds, so either may be the nearer.", "The real crystal may be a metal, without these band edges.", "The remaining notes are on the crystal's structure and ground state.", "The crystal has moments on Pd, which has no U, and in our tests on such compounds the gap in r²SCAN+U was typically a third of HSE06's."]}, "run_times": {"this_property": ["r²SCAN+U single point with band energies, 5 runs (20 atoms, 160 k-points, spin-polarised): from 35 s (bands at 265 k-points) to 67 s (bands at 277 k-points) on 16 vCPUs, summing to 4.5 min.", "BoltzTraP2, band interpolation and Boltzmann transport (20 atoms, 8 bands, 603 irreducible k-points): 13 s on 4 vCPUs (Intel Xeon).", "Together these used 73 vCPU-minutes."]}}